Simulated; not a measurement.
{"material": "amorphous SiO₂/largely crystalline HfO₂ with an oxide layer of 75% Ta and 25% Dy", "family": "dipole layers between amorphous silica and largely crystalline hafnia", "design": {"dopant": "Dy", "codopant": "Ta", "share": 75}, "added_cations_1e14_per_cm2": {"Dy": 1.81, "Ta": 5.44}, "method": "Learned potentials made this structure. NEP89 quenched the two films, and PET-MAD relaxed them, and then, with every mass set to 25 u, melted the middle of the stack at 5000 K, held it at 3200 K for 4.5 ps, cooled it to 1400 K in 9 ps and then to 100 K, and relaxed it. r²SCAN in our DFT code at 500 eV (PAW, Γ point, dipole correction) then relaxed it for up to 12 steps, towards 0.12 eV/Å. Atoms tagged 0 stayed where the potentials put them, and those tagged 2 moved as one body. The undoped stacks' and crystalline oxides' values were calculated beforehand in our DFT code, with the same PAW files. A threshold shift is the vacuum step of a blank, which is the same stack with a layer of HfO₂, less this stack's. The learned potential is poor for open 4f shells, so it melted Y in place of Dy, and only the DFT relaxation tells the two apart. There Dy is trivalent, with its 4f electrons held in the core, so their levels are left out of the gap.", "check_against_measurements": "This method missed its check: for six elements, differences between mean shifts were 0.32 V off, where 0.25 was allowed and predicting no change gives 0.44. That supports a large change's direction, and not its size. The other quantities are unchecked. Measured with Dy alone, in other stacks: about −0.25 V from a 1 nm cap, of which an unknown share reached the interface (Van Elshocht et al., Journal of Vacuum Science and Technology B 27, 209, 2009).", "limits": "There is no silicon channel, gate metal or fixed charge, and the layer was put at the interface by hand. The potentials have no explicit long-range electrostatics. PET-MAD's energies favour large dipoles more than r²SCAN's do, so it probably exaggerates differences between layers. The slab's free faces can set its gap. The melt's height is fixed by an assumed volume for each oxide, which the added thickness mostly repeats.", "note": "This is one small glass. Its step scatters from glass to glass by 0.6 to 1.2 V, depending on the layer, so only the mean of many is a prediction. A state's shares are as our DFT code divides it among the atoms, and another division would give other shares.", "caution": "Some of these results are doubtful; see the notes after them.", "zero_of_the_shifts": "The blank only adds HfO₂ to HfO₂, which should shift nothing, yet its vacuum step lies 0.26 ± 0.05 V from that of the stack with no layer, for an unknown cause. So the zero of these shifts is unsure by about that much, and those from the blank were mostly more negative than the measured ones. This layer's mean shift is negative from the blank and positive from the stack with no layer, so the calculation doesn't show which way it moves a threshold.", "threshold_shift_of_all_cells_V": {"mean": -0.129, "standard_error": 0.079, "cells": 127, "mean_from_the_stack_with_no_layer": 0.136}, "r2SCAN": {"vacuum_step_hafnia_less_silica_eV": -1.427, "slab_gap_eV": 4.082, "highest_filled_state_shares": {"O": 0.96, "Si": 0.0, "Hf": 0.01, "Ta": 0.02, "Dy": 0.01}, "lowest_empty_state_shares": {"O": 0.33, "Si": 0.0, "Hf": 0.03, "Ta": 0.61, "Dy": 0.02}, "threshold_shift_V": -0.132, "largest_force_left_eV_per_angstrom": 0.118, "dopants": {"Dy": {"effective_coordination_number": 5.14, "oxygen_bond_angstrom": 2.25, "share_of_its_oxygens_on_Si": 0.22, "share_of_its_oxygens_on_Hf": 0.22}, "Ta": {"effective_coordination_number": 4.79, "oxygen_bond_angstrom": 1.923, "share_of_its_oxygens_on_Si": 0.17, "share_of_its_oxygens_on_Hf": 0.39}}, "Si_O_Si_bridges": 45, "oxygens_on_one_Si": 6, "O_O_bonds": 0}, "structure_from_the_learned_potentials": {"cell_angstrom": [10.5, 10.5, 30.0], "elements": "O O Si O O O O Si Si O O Si O O O Si O O Si Si Si O O Si O O O Si O O Si Si O O O O O Si Si O O O Si Si O O Si O O Si O O O O O O O O O Si O Si Si O O O O Si Si O O Si O Hf O Hf O Hf Hf O O Hf Hf O O O O Hf O O O O O O O Hf O Hf O Hf O Hf O O Hf O O Hf O O O Hf O Hf O O O O O Hf O O O Hf O O O O Hf Hf O Hf Hf Hf O O O Hf O O O O O Hf O O O O O Ta O O O Ta O O O Ta O Ta O O O O Dy O Dy Ta O Ta", "tags": "01110100010100111001001000001100110001001010111011101010000110101111011111221112112122221122211211111212211122222222111112111212122112122221122211111111111111111111111111", "positions_angstrom": [[2.293, 9.936, 7.368], [7.694, 0.625, 10.361], [7.954, 6.825, 12.326], [3.294, 4.953, 11.206], [10.026, 10.475, 7.573], [1.199, 6.263, 12.249], [7.614, 9.796, 6.264], [3.198, 8.731, 6.773], [0.568, 2.601, 8.841], [4.123, 1.579, 12.861], [9.346, 1.275, 5.476], [3.766, 1.261, 11.308], [1.461, 1.271, 8.848], [9.196, 4.045, 5.607], [6.012, 3.236, 12.526], [6.573, 6.023, 9.973], [8.886, 5.358, 15.993], [6.15, 9.936, 8.42], [1.002, 10.329, 8.267], [7.285, 3.917, 11.839], [3.392, 6.002, 7.649], [3.493, 7.612, 7.926], [7.702, 5.233, 12.699], [0.441, 7.893, 5.973], [5.853, 1.203, 6.458], [0.282, 7.858, 7.614], [1.754, 5.787, 7.716], [6.083, 5.442, 6.915], [6.856, 4.452, 10.349], [5.008, 0.367, 10.687], [0.398, 6.431, 8.425], [9.341, 2.633, 6.396], [5.298, 6.561, 10.847], [3.649, 2.562, 10.346], [2.081, 8.043, 5.701], [0.166, 2.857, 7.299], [4.703, 9.292, 6.291], [3.081, 4.009, 9.904], [6.062, 10.117, 6.803], [10.09, 9.16, 5.392], [10.019, 3.146, 17.194], [6.029, 2.026, 8.919], [3.851, 6.446, 11.548], [9.2, 10.286, 6.168], [0.864, 9.528, 9.66], [1.498, 3.765, 9.512], [0.935, 10.214, 11.144], [9.614, 5.577, 7.829], [10.132, 0.631, 11.479], [5.4, 2.251, 13.648], [9.689, 2.382, 9.634], [6.267, 6.156, 8.358], [3.776, 6.832, 13.172], [4.55, 5.86, 6.448], [2.348, 0.463, 11.392], [10.116, 6.56, 5.461], [7.469, 5.895, 6.142], [5.995, 3.833, 6.919], [8.076, 2.392, 7.376], [6.227, 0.572, 9.62], [6.945, 7.932, 12.86], [9.087, 5.544, 6.252], [8.957, 1.572, 10.822], [3.85, 4.76, 8.619], [0.869, 8.8, 11.951], [2.88, 7.515, 10.781], [7.846, 6.827, 10.652], [1.304, 7.434, 11.157], [6.465, 2.39, 7.401], [8.429, 2.757, 11.794], [0.408, 6.791, 9.963], [0.259, 6.358, 13.538], [2.788, 6.997, 20.758], [8.101, 0.562, 20.422], [4.576, 0.433, 22.599], [8.068, 1.695, 24.178], [1.126, 7.219, 18.894], [1.014, 5.902, 20.461], [2.887, 3.276, 19.183], [6.314, 2.846, 24.607], [6.284, 4.515, 20.916], [6.228, 8.427, 19.396], [9.814, 4.28, 23.075], [9.85, 1.777, 20.573], [4.575, 5.682, 22.593], [9.82, 0.404, 24.552], [1.064, 0.438, 22.594], [4.57, 6.942, 24.175], [1.056, 4.416, 19.119], [9.651, 7.042, 20.392], [9.823, 8.095, 24.605], [8.071, 8.411, 22.792], [4.572, 8.409, 22.786], [6.184, 9.776, 20.901], [8.093, 4.395, 19.04], [4.568, 1.695, 24.178], [1.177, 1.911, 18.674], [4.568, 5.88, 20.48], [0.028, 4.837, 13.97], [6.344, 3.156, 19.267], [7.999, 9.546, 19.031], [1.065, 1.695, 24.176], [8.373, 2.723, 14.941], [1.064, 3.162, 22.785], [1.067, 6.946, 24.172], [2.853, 9.726, 20.864], [9.364, 7.714, 17.29], [9.807, 3.295, 19.247], [6.324, 0.404, 24.549], [4.567, 3.156, 22.783], [2.817, 5.653, 24.537], [9.82, 9.532, 23.078], [8.063, 5.688, 22.594], [2.816, 4.276, 23.072], [8.065, 3.161, 22.787], [1.059, 5.686, 22.592], [6.382, 1.733, 20.732], [2.927, 4.509, 20.884], [3.027, 8.253, 16.929], [9.926, 8.496, 18.976], [3.172, 3.461, 17.156], [2.818, 8.093, 24.603], [0.796, 2.519, 15.184], [4.511, 0.681, 20.492], [9.777, 4.566, 20.955], [6.318, 5.653, 24.551], [4.686, 4.573, 18.866], [6.318, 8.094, 24.608], [2.749, 8.347, 19.235], [6.323, 9.528, 23.08], [8.076, 0.437, 22.596], [1.068, 0.586, 20.443], [7.992, 5.846, 20.473], [6.316, 4.28, 23.077], [2.575, 0.613, 16.483], [9.815, 2.846, 24.605], [2.818, 0.403, 24.545], [8.069, 6.942, 24.179], [2.816, 2.844, 24.603], [8.018, 1.837, 18.749], [9.851, 9.779, 20.891], [1.07, 8.412, 22.781], [9.814, 5.654, 24.547], [2.821, 9.528, 23.078], [9.393, 7.112, 13.09], [1.098, 9.749, 18.888], [6.186, 2.985, 17.181], [1.245, 7.139, 14.645], [4.572, 2.04, 19.042], [3.982, 9.924, 16.712], [4.557, 7.339, 19.013], [7.14, 8.088, 15.756], [3.673, 5.761, 15.732], [9.756, 3.792, 15.354], [4.388, 9.836, 18.686], [4.14, 8.993, 14.881], [6.32, 7.089, 20.886], [4.806, 4.192, 16.508], [9.822, 0.505, 16.636], [0.808, 1.52, 16.755], [6.15, 5.601, 16.628], [6.361, 1.055, 14.172], [5.766, 10.433, 16.451], [2.735, 1.774, 20.687], [7.543, 1.39, 16.497], [4.908, 3.241, 14.868], [6.241, 9.329, 14.248], [7.784, 6.7, 16.756], [7.393, 6.917, 18.68], [3.11, 7.272, 14.946]]}, "structure_after_r2SCAN": {"cell_angstrom": [10.5, 10.5, 30.0], "elements": "O O Si O O O O Si Si O O Si O O O Si O O Si Si Si O O Si O O O Si O O Si Si O O O O O Si Si O O O Si Si O O Si O O Si O O O O O O O O O Si O Si Si O O O O Si Si O O Si O Hf O Hf O Hf Hf O O Hf Hf O O O O Hf O O O O O O O Hf O Hf O Hf O Hf O O Hf O O Hf O O O Hf O Hf O O O O O Hf O O O Hf O O O O Hf Hf O Hf Hf Hf O O O Hf O O O O O Hf O O O O O Ta O O O Ta O O O Ta O Ta O O O O Dy O Dy Ta O Ta", "tags": "01110100010100111001001000001100110001001010111011101010000110101111011111221112112122221122211211111212211122222222111112111212122112122221122211111111111111111111111111", "positions_angstrom": [[2.293, 9.936, 7.368], [7.68, 0.607, 10.343], [7.833, 6.658, 12.313], [3.288, 4.819, 11.215], [10.026, 10.475, 7.573], [1.092, 6.078, 12.239], [7.614, 9.796, 6.264], [3.198, 8.731, 6.773], [0.568, 2.601, 8.841], [3.963, 1.4, 12.775], [9.346, 1.275, 5.476], [3.684, 1.148, 11.204], [1.461, 1.271, 8.848], [9.196, 4.045, 5.607], [5.955, 2.94, 12.475], [6.5, 5.927, 9.97], [8.534, 4.92, 15.825], [6.15, 9.936, 8.42], [1.002, 10.329, 8.267], [7.152, 3.773, 11.816], [3.392, 6.002, 7.649], [3.493, 7.612, 7.926], [7.456, 5.097, 12.711], [0.441, 7.893, 5.973], [5.853, 1.203, 6.458], [0.282, 7.858, 7.614], [1.754, 5.787, 7.716], [6.083, 5.442, 6.915], [6.71, 4.34, 10.34], [4.975, 0.306, 10.628], [0.398, 6.431, 8.425], [9.341, 2.633, 6.396], [5.231, 6.487, 10.836], [3.6, 2.47, 10.267], [2.081, 8.043, 5.701], [0.166, 2.857, 7.299], [4.703, 9.292, 6.291], [3.077, 3.947, 9.871], [6.062, 10.117, 6.803], [10.09, 9.16, 5.392], [9.602, 2.626, 16.996], [6.029, 2.026, 8.919], [3.812, 6.311, 11.581], [9.2, 10.286, 6.168], [0.79, 9.487, 9.62], [1.491, 3.77, 9.49], [0.86, 10.104, 11.12], [9.614, 5.577, 7.829], [10.088, 0.56, 11.479], [5.253, 1.984, 13.571], [9.7, 2.352, 9.643], [6.267, 6.156, 8.358], [3.728, 6.599, 13.207], [4.55, 5.86, 6.448], [2.294, 0.321, 11.288], [10.116, 6.56, 5.461], [7.469, 5.895, 6.142], [5.995, 3.833, 6.919], [8.076, 2.392, 7.376], [6.217, 0.566, 9.608], [6.865, 7.798, 12.83], [9.087, 5.544, 6.252], [8.948, 1.535, 10.813], [3.85, 4.76, 8.619], [0.788, 8.692, 11.937], [2.814, 7.384, 10.857], [7.794, 6.673, 10.651], [1.236, 7.302, 11.209], [6.465, 2.39, 7.401], [8.406, 2.733, 11.763], [0.367, 6.742, 9.967], [0.088, 6.033, 13.486], [2.367, 6.347, 20.59], [7.692, -0.075, 20.267], [4.148, -0.25, 22.435], [7.64, 1.011, 24.014], [0.717, 6.589, 18.726], [0.596, 5.26, 20.299], [2.456, 2.642, 19.014], [5.886, 2.162, 24.442], [5.864, 3.854, 20.757], [5.829, 7.792, 19.261], [9.386, 3.597, 22.911], [9.438, 1.13, 20.423], [4.148, 4.999, 22.429], [9.393, -0.279, 24.388], [0.637, -0.245, 22.43], [4.142, 6.259, 24.011], [0.634, 3.798, 18.955], [9.26, 6.377, 20.25], [9.396, 7.412, 24.44], [7.644, 7.727, 22.627], [4.145, 7.726, 22.622], [5.764, 9.114, 20.766], [7.679, 3.774, 18.88], [4.141, 1.012, 24.014], [0.721, 1.313, 18.509], [4.152, 5.24, 20.328], [-0.198, 4.503, 13.837], [5.942, 2.516, 19.118], [7.588, 8.931, 18.904], [0.638, 1.012, 24.012], [8.073, 2.376, 14.701], [0.637, 2.479, 22.621], [0.639, 6.262, 24.007], [2.435, 9.073, 20.706], [8.961, 7.266, 17.084], [9.385, 2.654, 19.084], [5.897, -0.279, 24.385], [4.14, 2.473, 22.619], [2.39, 4.97, 24.373], [9.393, 8.849, 22.914], [7.636, 5.005, 22.43], [2.389, 3.592, 22.908], [7.638, 2.478, 22.623], [0.632, 5.002, 22.427], [5.968, 1.071, 20.561], [2.521, 3.849, 20.714], [2.752, 7.772, 16.829], [9.518, 7.861, 18.851], [2.752, 2.914, 17.001], [2.39, 7.409, 24.439], [0.468, 2.08, 14.993], [4.098, 0.044, 20.341], [9.358, 3.894, 20.791], [5.891, 4.97, 24.387], [4.29, 3.965, 18.696], [5.89, 7.411, 24.444], [2.344, 7.717, 19.078], [5.896, 8.845, 22.916], [7.648, -0.246, 22.432], [0.644, -0.055, 20.286], [7.584, 5.197, 20.319], [5.889, 3.596, 22.913], [2.207, 0.126, 16.432], [9.388, 2.163, 24.44], [2.39, -0.28, 24.381], [7.642, 6.259, 24.015], [2.389, 2.161, 24.439], [7.64, 1.234, 18.6], [9.435, 9.119, 20.733], [0.642, 7.729, 22.617], [9.387, 4.971, 24.383], [2.393, 8.845, 22.914], [9.278, 6.869, 13.056], [0.675, 9.116, 18.743], [5.802, 2.445, 17.052], [1.019, 6.762, 14.657], [4.15, 1.418, 18.885], [3.681, 9.517, 16.642], [4.152, 6.71, 18.878], [6.568, 7.585, 15.704], [3.34, 5.287, 15.679], [9.467, 3.393, 15.166], [4.043, 9.231, 18.594], [3.797, 8.67, 14.844], [5.912, 6.426, 20.728], [4.425, 3.724, 16.463], [9.484, 0.017, 16.345], [0.444, 1.046, 16.542], [5.801, 5.082, 16.594], [6.119, 0.729, 14.133], [5.44, 10.072, 16.373], [2.305, 1.122, 20.508], [7.27, 1.009, 16.285], [4.679, 2.939, 14.76], [5.88, 8.999, 14.194], [7.398, 6.217, 16.611], [7.083, 6.338, 18.556], [2.864, 6.869, 14.968]]}, "notes_on_the_results": {"known_limit": "Where our DFT code holds a lanthanide's 4f shell in the core, it uses pslibrary's PAW files with an added f projector. That projector was set by agreement with VASP, so a repeat in VASP isn't wholly independent. "}, "run_times": ["melt and quench of 2 cells with the learned potential PET-MAD, 64 runs (170 atoms): 2,599 to 6,915 s each on 4 vCPUs (AMD EPYC, Intel Xeon).", "r²SCAN relaxation in our DFT code, 128 runs (170 atoms): 125 to 1,267 s each on 16 vCPUs (AMD EPYC, Intel Xeon).", "HSE06 single point in our DFT code, 4 runs (170 atoms): 543 to 1,200 s each on 16 vCPUs (AMD EPYC, Intel Xeon)."]}